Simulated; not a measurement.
{"formula": "Cm2Tl3Pb3", "space_group": "Pmmm", "property": "orbital make-up of the electronic states", "method": {"name": "r²SCAN, with Löwdin's projections of the states", "program": "our DFT code", "known_error": "In our tests on 61 crystals, our DFT code and VASP agreed within 0.05 eV on a centre and 1 point on a share nine times in ten, but another choice of orbitals often changes a share by 10 to 60% of itself, and typically moves a centre by 0.1 eV, or by 0.3 for an early metal's d and 0.7 for a metal's p."}, "notes": ["Our DFT code projects the states on free atoms' orbitals, made orthogonal by Löwdin's method, and our own script averages over energy, so counts and shares are approximate.", "A shell's centre is the mean energy of the middle 80% of its filled states, over all its element's atoms, and its marks are the means around their 10% and 90% points. Its count includes its share of the bonds, so a formally empty shell has one too.", "Energies are from the Fermi level, and states are counted down to −12 eV, or −17 for Cm 6d, Tl 6s, Tl 6p, Pb 6s and Pb 6p. A shell may have gaps between its marks, so its centre is a mean and needn't be a level. Weight in a distant band can pull a mark far out, and the centre too.", "In reality the 5f states of Cm are much changed by spin–orbit coupling and by correlation, which are left out, so their figures are only a rough guide.", "Densities of states are of both spins, and are converged to about 5%, except beside narrow peaks and in dips. Those at the Fermi level are averaged over about 0.1 eV, so beside a steep edge they take in its tail.", "The rest of the states lies in shells that aren't named, such as most elements' outer s, or in no orbital, as between the atoms. Most metals' empty p shells aren't projected on, so their neighbours' counts and shares take in part of that weight.", "The d shell of Cm is wide enough to take in part of the neighbours' states, so its weight in the filled states and at the Fermi level can be too high.", "These states are calculated without spin–orbit coupling, which would split Pb 6p and Tl 6p.", "The remaining notes are on the crystal's structure and ground state.", "Nearly all the compounds of Cm from which the hull is built are copies of like elements' compounds, so a missing competing phase is likelier than usual.", "r²SCAN can choose the wrong magnetic order in a metal."], "values": {"filled_shells": {"Cm 6d": {"electrons_per_atom": 2.2, "centre_eV": -2.62, "lower_mark_eV": -8.2, "upper_mark_eV": -0.4}, "Cm 5f": {"electrons_per_atom": 7.1, "centre_eV": -4.12, "lower_mark_eV": -4.2, "upper_mark_eV": -4.0}, "Tl 6s": {"electrons_per_atom": 1.4, "centre_eV": -6.13, "lower_mark_eV": -8.8, "upper_mark_eV": -2.2}, "Tl 6p": {"electrons_per_atom": 1.7, "centre_eV": -2.88, "lower_mark_eV": -9.0, "upper_mark_eV": -0.5}, "Pb 6s": {"electrons_per_atom": 1.6, "centre_eV": -8.38, "lower_mark_eV": -10.4, "upper_mark_eV": -3.9}, "Pb 6p": {"electrons_per_atom": 2.3, "centre_eV": -2.47, "lower_mark_eV": -7.3, "upper_mark_eV": -0.6}}, "states_at_the_fermi_level_per_eV_per_atom": 0.52, "mean_states_per_eV_per_atom_in_ranges_from_the_fermi_level": {"−1.5 to 0 eV": 0.59, "−0.3 to 0 eV": 0.58, "0 to 0.3 eV": 0.41, "0 to 1.5 eV": 1.41}, "shares_at_the_fermi_level_percent": {"Pb 6p": 29, "Cm 6d": 24, "Tl 6p": 23, "Cm 5f": 8, "Tl 6s": 8, "Pb 6s": 4, "the rest": 4}, "states_at_the_fermi_level_per_eV_per_atom_of_its_element": {"Cm 6d": 0.5, "Cm 5f": 0.18, "Tl 6s": 0.12, "Tl 6p": 0.32, "Pb 6s": 0.057, "Pb 6p": 0.4}}, "structure": {"cell": {"a": 4.84, "b": 4.812, "c": 9.679}, "sites": [["Cm", "2q", 0, 0, 0.2529], ["Tl", "1b", 0.5, 0, 0], ["Tl", "1d", 0.5, 0, 0.5], ["Tl", "1e", 0, 0.5, 0], ["Pb", "1g", 0, 0.5, 0.5], ["Pb", "2t", 0.5, 0.5, 0.2478]], "relaxed_in": "r²SCAN", "starting_structure": "a calculated one, made by putting other elements into a structure from the Materials Project or the Crystallography Open Database, with its cell estimated from like compounds, by learned potentials and a fit to DFT's volumes"}, "ground_state": {"method": "r²SCAN", "program": "our DFT code", "energy_above_hull_meV_per_atom": 0, "magnetic_order": "antiferromagnetic"}, "notes_on_the_results": {"notes": ["Within 1.5 eV of the Fermi level the density of states, per eV and atom and averaged over about 0.1 eV, is highest (4.29) at +1.20 eV. It stays above half of that from +1.07 to +1.43 eV. Within 1.5 eV of the Fermi level it is lowest (0.38) at +0.20 eV."]}, "run_times": {"this_property": ["Our DFT code, r²SCAN single point with density of states (16 atoms, 128 k-points, 686-point k-mesh for the density of states, spin-polarised): 2.9 min on 16 vCPUs (Intel Xeon)."]}}